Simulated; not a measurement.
{"formula": "Li3AgCl4", "space_group": "Pmn2_1", "property": "effective masses", "method": {"name": "r²SCAN without spin–orbit coupling or phonons, as the bare bands' conductivity masses, averaged over each edge's carriers at 300 K", "program": "The DFT code and BoltzTraP2 26.3.1", "known_error": "We have no test on bands as narrow as its holes', whose masses depend strongly on the functional, and whose real carriers often hop as small polarons, while in our tests the electrons' masses of 12 semiconductors were 8% off HSE06's."}, "notes": ["A carrier's mass is the harmonic mean over directions.", "The distance to the next band is the least at one k-point, among the states within 0.1 eV of the edge.", "Spin–orbit coupling splits a degenerate valence top, and can make the holes' density-of-states mass lighter.", "Values are capped at 50 mₑ. A heavier mass is only rough, and the interpolation's noise can make it far too light.", "Coordinates of k are in the reciprocal axes of the conventional cell.", "The remaining notes are on the crystal's structure and ground state.", "r²SCAN puts Cu's and Ag's filled d levels too high, so such a compound's gap is typically 1 to 2 eV too narrow, and can close."], "caution": "Some of these results are doubtful; see the notes after them.", "values": {"electron_mass_mₑ": 0.52, "electron_masses_by_direction_mₑ": {"along a": 0.5, "along c": 0.51, "along b": 0.56}, "electron_density_of_states_mass_mₑ": 0.51, "effective_density_of_conduction_states_at_300_K_per_cm3": 9.2e+18, "conduction_bottom_at": "Γ", "distance_to_the_next_conduction_band_eV": 1.27, "hole_mass_mₑ": 4.4, "hole_masses_by_direction_mₑ": {"along c": 1.9, "along a": 6.8, "along b": "over 50"}, "hole_density_of_states_mass_mₑ": 17, "effective_density_of_valence_states_at_300_K_per_cm3": 1.8e+21, "valence_top_at": "zone-boundary point k = (0.5, 0, 0.5)", "distance_to_the_next_valence_band_eV": 0.0}, "structure": {"cell": {"a": 7.956, "b": 6.863, "c": 6.401}, "sites": [["Li", "2a", 0, 0.1737, 0], ["Li", "4b", 0.2488, 0.6654, 0.0018], ["Ag", "2a", 0, 0.8348, 0.4991], ["Cl", "2a", 0, 0.1927, 0.6309], ["Cl", "2a", 0, 0.8396, 0.0925], ["Cl", "4b", 0.2341, 0.3435, 0.1326]], "relaxed_in": "r²SCAN", "starting_structure": "a calculated one from the Alexandria database"}, "ground_state": {"method": "r²SCAN", "program": "dft", "energy_above_hull_meV_per_atom": 12, "magnetic_order": "none"}, "notes_on_the_results": {"notes": ["Holes, whose edge lies at the zone-boundary point k = (0.5, 0, 0.5): 1.88 mₑ along c, 6.78 along a and 220 along b, with a harmonic mean of 4.39. Their density-of-states mass, with all bands and valleys, is 17.2 mₑ. Two bands meet at the edge, to within 5 meV.", "HSE06 puts the valence top at Γ, so the holes' masses may differ from these."]}, "run_times": {"this_property": ["r²SCAN single point with band energies, 5 runs (16 atoms, 36 k-points): from 10 s (bands at 39 k-points) to 26 s (bands at 320 k-points) on 16 vCPUs (AMD EPYC), summing to 1.7 min.", "r²SCAN single point with band energies (16 atoms, 36 k-points, bands at 1 k-point): 11 s on 4 vCPUs (AMD EPYC).", "BoltzTraP2, band interpolation and Boltzmann transport (16 atoms, 7 bands, 478 irreducible k-points): 5 s on 4 vCPUs (AMD EPYC).", "Together these used 28 vCPU-minutes."]}}